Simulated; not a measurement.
{"formula": "CoBr2", "space_group": "P-3m1", "property": "the elastic constants, and the bulk, shear and Young's moduli", "method": {"name": "small strains, starting from the crystal as relaxed in r²SCAN", "program": "our DFT code", "run_in": "r²SCAN", "as_run": ["Our DFT code strained the relaxed crystal, in r²SCAN."], "by_quantity": ["bulk modulus: r²SCAN, Hill's mean"], "in_general": "The cell is strained slightly along each independent direction, its atoms are relaxed, and the elastic constants are read from the stresses, in the ground state's own method and magnetic order. The moduli are Hill's means for a dense polycrystal at 0 K. They say how a perfect crystal gives at first, and nothing of when it yields or breaks. Our DFT code, VASP or ABINIT gives the forces and stresses, and our own scripts fit the constants to them. Outside our DFT code they also relax the atoms, and they correct VASP's stress for its cutoff."}, "notes": ["Our DFT code strained the relaxed crystal, in r²SCAN."], "caution": "Some of these results are doubtful; see the notes after them.", "structure": {"cell": {"a": 3.746, "c": 6.346}, "sites": [["Co", "1a", 0, 0, 0], ["Br", "2d", "1/3", "2/3", 0.2244]], "relaxed_in": "r²SCAN", "starting_structure": "a calculated one from the Materials Project"}, "values": {"bulk_modulus_in_GPa": 17, "shear_modulus_in_GPa": 10, "Young's_modulus_in_GPa": 24}, "notes_on_the_results": {"notes": ["Elastic constants in GPa (atoms relaxed under strains of about 1%, x along a and y in the plane of a and b): C₁₁ = 66.7, C₁₂ = 23.9, C₁₃ = 3.9, C₃₃ = 12.5, C₄₄ = 3.2, C₁₄ = −0.7.", "A polycrystal, by Hill's mean: bulk modulus 17.1 GPa, shear modulus 9.5 GPa, Young's modulus 24.1 GPa, Poisson's ratio 0.27. The crystal is so anisotropic that the mean is only a rough guide, since Reuss's and Voigt's bounds put the bulk modulus between 11.0 and 23.3 GPa and the shear modulus between 5.8 and 13.2 GPa."]}, "run_times": {"this_calculation": ["Our DFT code, r²SCAN relaxation in a fixed cell for the elastic constants, 4 runs (6 atoms, 144 k-points, spin-polarised): from 23 s (4 steps) to 1.7 min (3 steps) on 16 vCPUs (Intel Xeon), summing to 3.1 min.", "Our DFT code, r²SCAN relaxation in a fixed cell for the elastic constants (6 atoms, 144 k-points, spin-polarised, 1 step): 35 s on 4 vCPUs (Intel Xeon).", "Together these used 51 vCPU-minutes."]}}